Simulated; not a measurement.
{"formula": "LiPF6", "space_group": "R-3", "property": "electric field gradients and quadrupole couplings", "method": {"name": "r²SCAN", "program": "dft", "known_error": "In our tests on 74 crystals, 83 quadrupole couplings of various elements lay typically 10% from the measured ones, and within 25% four times in five, though small ones can be far off."}, "notes": ["The gradients are for atoms at rest. Vzz is the tensor's principal value of largest size. A coupling is the size of eQVzz/h, for the isotope's tabulated quadrupole moment Q (Stone, IAEA, INDC(NDS)-0833, 2021).", "The remaining notes are on the crystal's structure and ground state.", "The gap of a halide in r²SCAN is typically 25 to 35% too narrow, by our tests."], "values": {"sites": {"Li": {"Vzz_1e21_V_per_m2": -0.015, "asymmetry": 0.0, "Vzz_axis": "along c", "isotope": "7Li", "quadrupole_coupling_size_MHz": 0.015, "highest_NQR_line_MHz": 0.007}, "P": {"Vzz_1e21_V_per_m2": -0.067, "asymmetry": 0.0}, "F": {"Vzz_1e21_V_per_m2": 20.0, "asymmetry": 0.05}}}, "structure": {"cell": {"a": 4.843, "c": 12.631}, "sites": [["Li", "3a", 0, 0, 0], ["P", "3b", 0, 0, 0.5], ["F", "18f", 0.0418, 0.4189, 0.2405]], "relaxed_in": "r²SCAN", "starting_structure": "a calculated one from the Materials Project"}, "ground_state": {"method": "r²SCAN", "program": "dft", "energy_above_hull_meV_per_atom": 0, "magnetic_order": "none"}, "run_times": {"this_property": ["r²SCAN single point with electric field gradients (8 atoms, 448 k-points): 6 s on 4 vCPUs (AMD EPYC)."]}}